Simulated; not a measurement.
{"formula": "Rb3Ac3NpSe8", "space_group": "R-3m", "property": "magnetic ground state among collinear orders", "method": {"name": "r²SCAN+rVV10", "program": "dft", "known_error": "On compounds of Ce, Yb and the actinides in our tests, it told rightly whether a magnet has a net moment or is an antiferromagnet in 29 of 41, and gave moments to 30 of 43 that have no magnetic order."}, "notes": ["The moments are spins alone, and a site's is that within a sphere whose radius is about 0.4 of its atom's shortest bond.", "A label such as Se2 counts that element's sites, in the structure's order.", "The values with spin–orbit coupling rest on a further run, with no atom moved and the spins started along c. All the others leave it out. A small change in an actinide's spin doesn't show that the coupling matters little.", "A partly filled 5f shell has several states in r²SCAN, and a calculation can end in one that is up to 0.1 eV per atom above the lowest, with another gap and another ranking of the magnetic orders.", "The moments on neptunium are the spins alone, without the orbital moment, which opposes the spin and is usually as large or larger. The real moments on neptunium, and their order, may be quite different, or they may vanish.", "r²SCAN puts the filled 5f levels of neptunium too high and the empty ones too low, so the real gap may be much wider than r²SCAN's.", "With spin–orbit coupling a gap in r²SCAN+rVV10 is usually too narrow, so it needn't be nearer the real one than the gap without."], "caution": "Some of these results are doubtful; see the notes after them.", "structure": {"cell": {"a": 8.984, "c": 23.934}, "sites": [["Rb", "9d", 0.5, 0, 0.5], ["Ac", "9e", 0.5, 0, 0], ["Np", "3a", 0, 0, 0], ["Se", "6c", 0, 0, 0.2627], ["Se", "18h", 0.154, 0.846, 0.0656]], "relaxed_in": "r²SCAN+rVV10", "starting_structure": "a calculated one from the Alexandria database"}, "values": {"magnetic_order": "antiferromagnetic", "kind_of_order_is_decided_in_this_method": true, "net_moment_μB_per_formula_unit": 0.0, "site_moments_μB": {"Np": [3.08, -3.08], "Se2": [0.03, -0.03]}, "with_spin_orbit": {"sizes_of_spin_moments_μB": {"Np": 2.91}}, "without_it_on_the_same_k_points": {"sizes_of_spin_moments_μB": {"Np": 3.08}}, "list_of_orders": [{"order": "spins opposed in 2/3 of the Np–Np pairs at 8.97 Å and 1/3 at 9.52 Å", "energy_meV_per_magnetic_atom": -381}, {"order": "the ground state's order (spins opposed in 2/3 of the Np–Np pairs at 8.97 Å and 2/3 at 9.52 Å)", "energy_meV_per_magnetic_atom": -381}, {"order": "spins opposed in none of the Np–Np pairs at 8.97 Å and all at 9.52 Å", "energy_meV_per_magnetic_atom": -280}, {"order": "parallel spins", "energy_meV_per_magnetic_atom": 0}]}, "ground_state": {"method": "r²SCAN+rVV10", "program": "dft", "energy_above_hull_meV_per_atom": 36}, "notes_on_the_results": {"notes": ["By their coarse meshes of k-points, the list's energies can be several meV off.", "Spins are opposed in 2/3 of the Np–Np pairs at 8.98 Å and in 2/3 at 9.52 Å. The spins form alternating (012) layers, 6.5 Å apart. With its spins parallel, the net moment is 3.00 μB per formula unit, which counts the spin outside the spheres too.", "This is the lowest state found from six collinear starts. The list's distances and energies, per Np, are from rougher runs with fewer k-points, on the structure relaxed from parallel spins. With the two compared states relaxed and with the full k-points, this state lies 1.1 meV per Np below parallel spins. In the list, the state at 0 is a metal.", "The starting structure's symmetry leaves electrons in a partly filled degenerate level, which this order's lower symmetry splits. Parallel spins weren't found with the same distortion, so the small difference between the two may hold more than a coupling of the spins.", "Spin–orbit coupling, which the search of orders leaves out, splits an f shell's levels by itself, so the real crystal may gain nothing by distorting.", "The list's differences are far larger than the final runs', so its states probably have other fillings of the orbitals, and those differences aren't couplings of the spins.", "The ground state's band edges weren't searched for again with spin–orbit coupling, so its gap with that may be too wide."]}}